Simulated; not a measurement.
{"formula": "Rb3SmY2Se6", "space_group": "C2/m", "property": "refractive index and optical absorption", "method": {"name": "r²SCAN+rVV10 by independent particles, moved to HSE06's gap, without excitons, local fields, phonons or spin–orbit coupling", "program": "our DFT code", "known_error": "We have no test with 4f electrons held in the core, and in our tests on 54 other crystals with direct gaps over 1.2 eV, it missed the refractive index measured below the gap by 3% on average."}, "notes": ["The 4f electrons of Sm are held in the core, so every transition from or to them is missing, and the real crystal can absorb light below these onsets.", "The onsets share the error of HSE06's gap. In our tests on six semiconductors with 4f electrons in the core, HSE06's gap was narrower than the measured one, mostly an edge of absorption, by 0.35 eV on average and by up to 0.6.", "Coordinates of k are in the reciprocal axes of the conventional cell.", "The remaining notes are on the crystal's structure and ground state.", "Sm is calculated as trivalent, with its 4f electrons held in the core, so their moment and levels are left out. Its PAW file is pslibrary's, regenerated with an added f projector that was set by agreement with VASP.", "Sm's empty 4f level may really lie below the conduction band, and narrow the gap.", "The gap in r²SCAN+rVV10 is usually too narrow, unless a real 4f level lies inside it."], "values": {"refractive_index_at_long_wavelengths": 2.26, "electronic_permittivity": 5.09, "refractive_index_at_589_nm": 2.4, "refractive_index_at_589_nm_by_polarisation": {"perpendicular to the ab plane": 2.3, "along b": 2.44, "along a": 2.44}, "birefringence_at_long_wavelengths": 0.103, "birefringence_at_589_nm": 0.143, "abbe_number": 11, "onset_of_direct_absorption_at_1_per_μm_eV": 3.47, "onset_above_band_gap_eV": 0.74, "onset_of_direct_absorption_at_10_per_μm_eV": 3.55, "direct_absorption_at_589_nm_per_μm": 0, "efficiency_of_an_ideal_solar_cell_0.5_μm_thick_by_direct_absorption_percent": 1.2}, "structure": {"cell": {"a": 7.32, "b": 12.678, "c": 8.268, "beta": 107.17}, "sites": [["Rb", "2a", 0, 0, 0], ["Rb", "4g", 0, 0.3345, 0], ["Sm", "2d", 0, 0.5, 0.5], ["Y", "4h", 0, 0.1668, 0.5], ["Se", "4i", 0.2284, 0, 0.6986], ["Se", "8j", 0.2353, 0.3311, 0.6991]], "relaxed_in": "r²SCAN+rVV10", "starting_structure": "a calculated one from the Alexandria database"}, "ground_state": {"method": "r²SCAN+rVV10", "program": "our DFT code", "energy_above_hull_meV_per_atom": 1, "magnetic_order_without_4f_moments": "none"}, "notes_on_the_results": {"notes": ["Every transition is moved up by 0.52 eV, which makes the least direct gap 3.21 eV, as in HSE06. The band gap in HSE06 is 2.73 eV, and without phonons nothing is absorbed between the two.", "The transition across r²SCAN+rVV10's least direct gap, at a point near k = (0, 0.89, 0), is forbidden or nearly so: its Kane energy 2|p|²/m is under 0.01 eV. The first transition at that point whose mean Kane energy is 1 eV or more lies 0.36 eV higher.", "The polarisations' onsets lie close together: their spread, from where one reaches 1 per μm to where all do, is 0.03 eV.", "Up to 10 eV, the mean ε₂, smoothed by 0.1 eV, has peaks of 8.4 at 4.1 eV and 7.7 at 7.4 eV.", "Sunlight (AM1.5G) offers 3.7 mA/cm² above the band gap of 2.73 eV, of which a film 500 nm thick on a mirror, with no reflection at its front, absorbs 0.5 by direct transitions. With only the radiative loss of a perfect absorber with that gap, a film's efficiency would be 1.2%. With so indirect a gap a real film also absorbs with a phonon's help, as silicon does, and could be far more efficient."]}, "run_times": {"this_property": ["Our DFT code, HSE06 single point with band energies (12 atoms, 30 k-points, bands at 5 k-points): 4.2 min on 16 vCPUs (Intel Xeon).", "Our DFT code, r²SCAN+rVV10 single point with independent-particle optics (12 atoms, 48 k-points, 158 bands, k·p interpolation between the k-points): 3.1 min on 4 vCPUs (Intel Xeon).", "Our DFT code, r²SCAN+rVV10 single point with independent-particle optics (12 atoms, 48 k-points, 1 k-point for the optics, 42 empty bands): 51 s on 4 vCPUs (Intel Xeon).", "Together these used 83 vCPU-minutes."]}}